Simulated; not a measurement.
{"formula": "BaSrIn", "space_group": "I4mm", "property": "electric field gradients and quadrupole couplings", "method": {"name": "r²SCAN", "program": "dft", "known_error": "These runs use the DFT code's usual PAW data, as the ground state did."}, "notes": ["The gradients are for atoms at rest. Vzz is the tensor's principal value of largest size. A coupling is the size of eQVzz/h, for the isotope's tabulated quadrupole moment Q (Stone, IAEA, INDC(NDS)-0833, 2021).", "Spin–orbit coupling is left out, which can move the gradients at and beside In. In our tests it moved some heavy elements' by next to nothing, and Bi's in Bi₂Se₃ by over half.", "The gradients are those of the magnetic state, whose order, uneven filling of the orbitals or slight distortion can give a site a gradient or an asymmetry that the structure's symmetry forbids. Where it makes a site's atoms differ, the largest is given. An NQR line leaves out the hyperfine field of that order, which would split it."], "caution": "Some of these results are doubtful; see the notes after them.", "structure": {"cell": {"a": 4.205, "c": 15.08}, "sites": [["Ba", "2a", 0, 0, 0], ["Sr", "2a", 0, 0, 0.2612], ["In", "2a", 0, 0, 0.6423]], "relaxed_in": "r²SCAN", "starting_structure": "a calculated one from the Alexandria database"}, "values": {"sites": {"Ba": {"Vzz_1e21_V_per_m2": -1.28, "asymmetry": 0.0, "isotope": "137Ba", "quadrupole_coupling_size_MHz": 7.3, "highest_NQR_line_MHz": 3.65}, "Sr": {"Vzz_1e21_V_per_m2": 2.82, "asymmetry": 0.0, "isotope": "87Sr", "quadrupole_coupling_size_MHz": 20.8, "highest_NQR_line_MHz": 3.47}, "In": {"Vzz_1e21_V_per_m2": -4.85, "asymmetry": 0.0, "Vzz_axis": "along c", "isotope": "115In", "quadrupole_coupling_size_MHz": 90.5, "highest_NQR_line_MHz": 15.1}}}, "ground_state": {"method": "r²SCAN", "program": "dft", "energy_above_hull_meV_per_atom": 37, "magnetic_order": "ferromagnetic", "kind_of_order_is_decided_in_this_method": false}, "notes_on_the_results": {"notes": ["By Löwdin's projections in the DFT code, In's p orbital along the axis of Vzz holds 0.89 electrons, and the two across it 0.69 each on average. These counts move charge from anions to cations, so they compare only between sites with like neighbours, and to about 0.03 electron. In our tests such counts followed large changes of a gradient, but not always those of about 10%.", "At Ba and Sr, a coarser mesh of k-points may change the gradient by up to a quarter, or by 0.04 × 10²¹ V/m² where it is small.", "The remaining notes are on the crystal's structure and ground state.", "Another structure of this formula, one from Alexandria in space group Pnma, lies 15 meV per atom below the crystal.", "The magnetic order is undecided, since no order with opposed spins was tried. DFT often gives a metal weak moments that the real one lacks, so this one's may not be real."]}, "run_times": {"this_property": ["r²SCAN single point with electric field gradients (3 atoms, 8,000 k-points, spin-polarised): 2.7 min on 4 vCPUs (Intel Xeon).", "r²SCAN single point with electric field gradients on a coarser k-mesh as a check (3 atoms, 3,087 k-points, spin-polarised): 2.1 min on 4 vCPUs (Intel Xeon).", "r²SCAN single point, 2 runs (3 atoms, 1,728 k-points, spin-polarised): 88 s to 1.7 min each on 4 vCPUs (AMD EPYC).", "Together these used 32 vCPU-minutes."]}}